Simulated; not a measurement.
{"formula": "Ca10V6O25", "space_group": "P-6", "property": "electric field gradients and quadrupole couplings", "method": {"name": "r²SCAN", "program": "dft", "known_error": "In our tests on 74 crystals, 83 quadrupole couplings of various elements lay typically 10% from the measured ones, and within 25% four times in five, though small ones can be far off."}, "notes": ["The gradients are for atoms at rest. Vzz is the tensor's principal value of largest size. A coupling is the size of eQVzz/h, for the isotope's tabulated quadrupole moment Q (Stone, IAEA, INDC(NDS)-0833, 2021). A site's number counts its element's sites in the structure's order.", "The remaining notes are on the crystal's structure and ground state.", "In our tests on thirteen oxides of pentavalent V, the gap in r²SCAN was from 13% narrower than the measured one to 30% wider, and more often wider."], "caution": "Some of these results are doubtful; see the notes after them.", "values": {"sites": {"Ca1": {"Vzz_1e21_V_per_m2": -4.13, "asymmetry": 0.0, "isotope": "43Ca", "quadrupole_coupling_size_MHz": 4.08, "highest_NQR_line_MHz": 0.873}, "Ca2": {"Vzz_1e21_V_per_m2": -2.69, "asymmetry": 0.0, "isotope": "43Ca", "quadrupole_coupling_size_MHz": 2.65, "highest_NQR_line_MHz": 0.568}, "Ca3": {"Vzz_1e21_V_per_m2": 3.82, "asymmetry": 0.87, "isotope": "43Ca", "quadrupole_coupling_size_MHz": 3.77, "highest_NQR_line_MHz": 0.743}, "Ca4": {"Vzz_1e21_V_per_m2": -5.71, "asymmetry": 0.7, "isotope": "43Ca", "quadrupole_coupling_size_MHz": 5.63, "highest_NQR_line_MHz": 1.14}, "V1": {"Vzz_1e21_V_per_m2": -2.63, "asymmetry": 0.55, "Vzz_axis": "at right angles to c (towards a neighbouring O)", "isotope": "51V", "quadrupole_coupling_size_MHz": 3.3, "highest_NQR_line_MHz": 0.686}, "V2": {"Vzz_1e21_V_per_m2": -3.26, "asymmetry": 0.43, "Vzz_axis": "at right angles to c", "isotope": "51V", "quadrupole_coupling_size_MHz": 4.1, "highest_NQR_line_MHz": 0.863}, "O1": {"Vzz_1e21_V_per_m2": 3.04, "asymmetry": 0.0, "isotope": "17O", "quadrupole_coupling_size_MHz": 1.88, "highest_NQR_line_MHz": 0.564}, "O2": {"Vzz_1e21_V_per_m2": 0.95, "asymmetry": 0.42, "isotope": "17O", "quadrupole_coupling_size_MHz": 0.585, "highest_NQR_line_MHz": 0.17}, "O3": {"Vzz_1e21_V_per_m2": 1.49, "asymmetry": 0.64, "isotope": "17O", "quadrupole_coupling_size_MHz": 0.925, "highest_NQR_line_MHz": 0.26}, "O4": {"Vzz_1e21_V_per_m2": 2.17, "asymmetry": 0.37, "isotope": "17O", "quadrupole_coupling_size_MHz": 1.35, "highest_NQR_line_MHz": 0.394}, "O5": {"Vzz_1e21_V_per_m2": -1.54, "asymmetry": 0.67, "isotope": "17O", "quadrupole_coupling_size_MHz": 0.953, "highest_NQR_line_MHz": 0.266}, "O6": {"Vzz_1e21_V_per_m2": -1.95, "asymmetry": 0.51, "isotope": "17O", "quadrupole_coupling_size_MHz": 1.21, "highest_NQR_line_MHz": 0.346}, "O7": {"Vzz_1e21_V_per_m2": -1.54, "asymmetry": 0.17, "isotope": "17O", "quadrupole_coupling_size_MHz": 0.953, "highest_NQR_line_MHz": 0.284}}}, "structure": {"cell": {"a": 9.943, "c": 6.86}, "sites": [["Ca", "2g", 0, 0, 0.2448], ["Ca", "2h", "1/3", "2/3", 0.2513], ["Ca", "3j", 0.459, 0.1013, 0], ["Ca", "3k", 0.3834, 0.3233, 0.5], ["V", "3j", 0.0863, 0.7201, 0], ["V", "3k", 0.0263, 0.3045, 0.5], ["O", "1e", "2/3", "1/3", 0], ["O", "3j", 0.0243, 0.8506, 0], ["O", "3j", 0.19, 0.4749, 0], ["O", "3k", 0.076, 0.8802, 0.5], ["O", "3k", 0.1581, 0.4982, 0.5], ["O", "6l", 0.0216, 0.6003, 0.1979], ["O", "6l", 0.3436, 0.097, 0.3069]], "relaxed_in": "r²SCAN", "starting_structure": "a calculated one from the Alexandria database"}, "ground_state": {"method": "r²SCAN", "program": "dft", "energy_above_hull_meV_per_atom": 0, "magnetic_order": "none"}, "notes_on_the_results": {"notes": ["By Löwdin's projections, V1's d orbitals hold 3.30 electrons, and dxy + dx²−y² − (dxz + dyz)/2 − dz² is −0.03, with z along the axis of Vzz; V2's d orbitals hold 3.30 electrons, and dxy + dx²−y² − (dxz + dyz)/2 − dz² is −0.04, with z along the axis of Vzz. These counts move charge from anions to cations, so they compare only between sites with like neighbours, and to about 0.03 electron. A positive imbalance makes Vzz more positive, but uneven p orbitals, which aren't counted, often outweigh it.", "Where the asymmetry is near 1, Vzz's sign and axis say little.", "The remaining notes are on the crystal's structure and ground state.", "Learned potentials relaxed some other structures of this formula and put them higher, and DFT didn't calculate them, so one may still be lower."]}, "run_times": {"this_property": ["r²SCAN single point with electric field gradients (41 atoms, 96 k-points): 23 s on 16 vCPUs (AMD EPYC).", "r²SCAN single point (41 atoms, 96 k-points): 39 s on 16 vCPUs (AMD EPYC).", "Together these used 17 vCPU-minutes."]}}